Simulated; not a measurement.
{"formula": "CaRh2In5", "space_group": "Immm", "property": "plasma frequency and Fermi velocity", "method": {"name": "r²SCAN", "program": "The DFT code and BoltzTraP2 26.3.1", "known_error": "In our tests on 28 metals, its plasma frequencies missed the measured ones by 13% in the median and were mostly too high, most of all in the magnets Fe and FeSn, at 1.7 and 2.6 times the measured."}, "notes": ["BoltzTraP2 interpolated the bands from 1319 irreducible k-points. The sums over the Fermi surface are at 300 K, without spin–orbit coupling. The plasma frequency is Drude's, unscreened. All electrons are taken to have one mean free path λ, which isn't calculated. Correlations that make electrons heavier are left out."], "structure": {"cell": {"a": 4.099, "b": 7.936, "c": 11.068}, "sites": [["Ca", "2a", 0, 0, 0], ["Rh", "4j", 0.5, 0, 0.2641], ["In", "2d", 0.5, 0, 0.5], ["In", "8l", 0, 0.2056, 0.3507]], "relaxed_in": "r²SCAN", "starting_structure": "a calculated one from the Alexandria database"}, "values": {"plasma_frequency_eV": 4.25, "rms_fermi_velocity_1e5_m_per_s": 6.29, "resistivity_times_mean_free_path_1e-16_ohm_m2": 17.8, "lowest_plasma_frequency_eV": 3.64, "highest_plasma_frequency_eV": 4.99, "resistivity_times_mean_free_path_along_best_axis_1e-16_ohm_m2": 13.3, "resistivity_times_mean_free_path_along_worst_axis_1e-16_ohm_m2": 25.8}, "ground_state": {"method": "r²SCAN", "program": "dft", "energy_above_hull_meV_per_atom": 78, "magnetic_order": "none"}, "notes_on_the_results": {"notes": ["The plasma frequency is 4.99 eV along a, 4.01 along c and 3.64 along b, with a root mean square of 4.25. On their own k-mesh, these sums have 0.39 states per eV and atom at the Fermi level.", "The resistivity times λ is 13.3 × 10⁻¹⁶ Ω m² along a, 18.5 along c and 25.8 along b, with a harmonic mean of 17.8."]}, "run_times": {"this_property": ["r²SCAN single point with band energies (8 atoms, 288 k-points, bands at 78 k-points): 35 s on 4 vCPUs (AMD EPYC).", "r²SCAN single point with band energies, 6 runs (8 atoms, 288 k-points): from 8 s to 58 s (both of those: bands at 320 k-points) on 16 vCPUs, summing to 2.6 min.", "BoltzTraP2, band interpolation and Boltzmann transport, 4 runs (8 atoms, 5 bands): from 5 s (78 irreducible k-points) to 11 s (1,319 irreducible k-points) on 4 vCPUs (AMD EPYC), summing to 28 s.", "Together these used 45 vCPU-minutes."]}}